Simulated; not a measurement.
{"series": "Core levels of the products of the adsorption of CO2 on the hydroxylated (100) faces of Si and Ge", "what_changes": "the share of Ge", "about": "These values are gathered from the members' own records, and the series may have further members that aren't given here. A pair of members is compared in the methods that have both. The methods disagree on it if two put it in opposite orders, each by more than any stated margin, and it's otherwise too close to tell if one is within that margin. Signs are counted likewise. A percentage is null where the mean size is within the margin. Agreement between methods doesn't show that they're right.", "quantities": [{"quantity": "O 1s binding energy from the clean face's vacuum level, in eV", "methods_and_checks": ["Plane-wave PAW DFT in VASP 6.6.1, as the difference of total energies with and without a core hole, corrected on a surface for the hole's periodic images. Each functional takes the same structure, which r²SCAN+rVV10 in our DFT code relaxed, mostly from a learned potential's proposal. Each element's binding energies are tied to one measured line, so the functionals' agreement on their size shows little, and it's their changes between members that test them. The runs have a frozen core, and on our test molecules r²SCAN's 2p shifts of Al, Si, P and S were on average 6 to 7% larger than all-electron PySCF's, by up to 0.6 eV, and some metals' were off by as large a share or more. A small shift whose initial- and final-state parts nearly cancel can be off by a larger one. A member with unlike atoms of an element gives the sort that its note names. Unless the quantity names an element, that atom can be of another element from one member to the next, as the one that binds comes first. Outside metals each face has its own zero, its vacuum level, so a change of binding energy between faces includes that of their potentials, and spectra wouldn't show it as it stands. Members can differ in their site and coverage, and their own records have the known errors."], "members": [{"member": "Si(100)-(2×1), with one OH and one H on each dimer, and every OH on the same side of the row", "note": "1s of O in CO2, bonded to C, and to Si of the surface", "r²SCAN": 536.61, "HSE06": 536.61, "PBEsol": 536.63}, {"member": "Si₀.₅Ge₀.₅(100), with OH on each dimer's Si and H on its Ge, on alternate sides of the row", "note": "1s of O in CO2, bonded to C, and to Si of the surface", "r²SCAN": 536.63, "HSE06": 536.6, "PBEsol": 536.65}], "agreement": {"margin": 0.1, "all methods": {"on_each_member's_sign": {"agree": 2, "disagree": 0}, "on_each_pair's_order": {"agree": 0, "disagree": 0, "too_close_to_tell": 1}}, "HSE06 against r²SCAN": {"on_each_member's_sign": {"agree": 2, "disagree": 0}, "on_each_pair's_order": {"agree": 0, "disagree": 0, "too_close_to_tell": 1}, "mean_difference": -0.015, "mean_absolute_difference_as_percent_of_the_mean_size": 0.0, "mean_absolute_difference_in_changes_between_members_as_percent_of_their_mean_size": null}, "PBEsol against r²SCAN": {"on_each_member's_sign": {"agree": 2, "disagree": 0}, "on_each_pair's_order": {"agree": 0, "disagree": 0, "too_close_to_tell": 1}, "mean_difference": 0.02, "mean_absolute_difference_as_percent_of_the_mean_size": 0.0, "mean_absolute_difference_in_changes_between_members_as_percent_of_their_mean_size": null}}}, {"quantity": "shift from free CO2's O bonded to C, in eV", "methods_and_checks": ["Plane-wave PAW DFT in VASP 6.6.1, as the difference of total energies with and without a core hole, corrected on a surface for the hole's periodic images. Each functional takes the same structure, which r²SCAN+rVV10 in our DFT code relaxed, mostly from a learned potential's proposal. Each element's binding energies are tied to one measured line, so the functionals' agreement on their size shows little, and it's their changes between members that test them. The runs have a frozen core, and on our test molecules r²SCAN's 2p shifts of Al, Si, P and S were on average 6 to 7% larger than all-electron PySCF's, by up to 0.6 eV, and some metals' were off by as large a share or more. A small shift whose initial- and final-state parts nearly cancel can be off by a larger one. A member with unlike atoms of an element gives the sort that its note names. Unless the quantity names an element, that atom can be of another element from one member to the next, as the one that binds comes first. Outside metals each face has its own zero, its vacuum level, so a change of binding energy between faces includes that of their potentials, and spectra wouldn't show it as it stands. Members can differ in their site and coverage, and their own records have the known errors."], "members": [{"member": "Si(100)-(2×1), with one OH and one H on each dimer, and every OH on the same side of the row", "note": "1s of O in CO2, bonded to C, and to Si of the surface; counted from free CO2's O bonded to C", "r²SCAN": -4.83, "HSE06": -4.81, "PBEsol": -4.8}, {"member": "Si₀.₅Ge₀.₅(100), with OH on each dimer's Si and H on its Ge, on alternate sides of the row", "note": "1s of O in CO2, bonded to C, and to Si of the surface; counted from free CO2's O bonded to C", "r²SCAN": -4.81, "HSE06": -4.82, "PBEsol": -4.77}], "agreement": {"margin": 0.1, "all methods": {"on_each_member's_sign": {"agree": 2, "disagree": 0}, "on_each_pair's_order": {"agree": 0, "disagree": 0, "too_close_to_tell": 1}}, "HSE06 against r²SCAN": {"on_each_member's_sign": {"agree": 2, "disagree": 0}, "on_each_pair's_order": {"agree": 0, "disagree": 0, "too_close_to_tell": 1}, "mean_difference": 0.005, "mean_absolute_difference_as_percent_of_the_mean_size": 0.3, "mean_absolute_difference_in_changes_between_members_as_percent_of_their_mean_size": null}, "PBEsol against r²SCAN": {"on_each_member's_sign": {"agree": 2, "disagree": 0}, "on_each_pair's_order": {"agree": 0, "disagree": 0, "too_close_to_tell": 1}, "mean_difference": 0.035, "mean_absolute_difference_as_percent_of_the_mean_size": 0.7, "mean_absolute_difference_in_changes_between_members_as_percent_of_their_mean_size": null}}}, {"quantity": "C 1s binding energy from the clean face's vacuum level, in eV", "methods_and_checks": ["Plane-wave PAW DFT in VASP 6.6.1, as the difference of total energies with and without a core hole, corrected on a surface for the hole's periodic images. Each functional takes the same structure, which r²SCAN+rVV10 in our DFT code relaxed, mostly from a learned potential's proposal. Each element's binding energies are tied to one measured line, so the functionals' agreement on their size shows little, and it's their changes between members that test them. The runs have a frozen core, and on our test molecules r²SCAN's 2p shifts of Al, Si, P and S were on average 6 to 7% larger than all-electron PySCF's, by up to 0.6 eV, and some metals' were off by as large a share or more. A small shift whose initial- and final-state parts nearly cancel can be off by a larger one. A member with unlike atoms of an element gives the sort that its note names. Unless the quantity names an element, that atom can be of another element from one member to the next, as the one that binds comes first. Outside metals each face has its own zero, its vacuum level, so a change of binding energy between faces includes that of their potentials, and spectra wouldn't show it as it stands. Members can differ in their site and coverage, and their own records have the known errors."], "members": [{"member": "Si(100)-(2×1), with one OH and one H on each dimer, and every OH on the same side of the row", "note": "1s of C in CO2, bonded to 2 O, and to Si of the surface; its own record has a doubt. Its energy was slow to settle, probably as electrons drifted into a level that the hole pulls down, so every functional's value may include some or all of that transfer.", "r²SCAN": 291.87, "HSE06": 292.23, "PBEsol": 291.85}, {"member": "Si₀.₅Ge₀.₅(100), with OH on each dimer's Si and H on its Ge, on alternate sides of the row", "note": "1s of C in CO2, bonded to 2 O, and to Ge of the surface; its own record has a doubt. Its energy was slow to settle, probably as electrons drifted into a level that the hole pulls down, so every functional's value may include some or all of that transfer.", "r²SCAN": 291.87, "HSE06": 292.18, "PBEsol": 291.88}], "agreement": {"margin": 0.1, "all methods": {"on_each_member's_sign": {"agree": 2, "disagree": 0}, "on_each_pair's_order": {"agree": 0, "disagree": 0, "too_close_to_tell": 1}}, "HSE06 against r²SCAN": {"on_each_member's_sign": {"agree": 2, "disagree": 0}, "on_each_pair's_order": {"agree": 0, "disagree": 0, "too_close_to_tell": 1}, "mean_difference": 0.335, "mean_absolute_difference_as_percent_of_the_mean_size": 0.1, "mean_absolute_difference_in_changes_between_members_as_percent_of_their_mean_size": null}, "PBEsol against r²SCAN": {"on_each_member's_sign": {"agree": 2, "disagree": 0}, "on_each_pair's_order": {"agree": 0, "disagree": 0, "too_close_to_tell": 1}, "mean_difference": -0.005, "mean_absolute_difference_as_percent_of_the_mean_size": 0.0, "mean_absolute_difference_in_changes_between_members_as_percent_of_their_mean_size": null}}}, {"quantity": "shift from free CO2's C bonded to 2 O, in eV", "methods_and_checks": ["Plane-wave PAW DFT in VASP 6.6.1, as the difference of total energies with and without a core hole, corrected on a surface for the hole's periodic images. Each functional takes the same structure, which r²SCAN+rVV10 in our DFT code relaxed, mostly from a learned potential's proposal. Each element's binding energies are tied to one measured line, so the functionals' agreement on their size shows little, and it's their changes between members that test them. The runs have a frozen core, and on our test molecules r²SCAN's 2p shifts of Al, Si, P and S were on average 6 to 7% larger than all-electron PySCF's, by up to 0.6 eV, and some metals' were off by as large a share or more. A small shift whose initial- and final-state parts nearly cancel can be off by a larger one. A member with unlike atoms of an element gives the sort that its note names. Unless the quantity names an element, that atom can be of another element from one member to the next, as the one that binds comes first. Outside metals each face has its own zero, its vacuum level, so a change of binding energy between faces includes that of their potentials, and spectra wouldn't show it as it stands. Members can differ in their site and coverage, and their own records have the known errors."], "members": [{"member": "Si(100)-(2×1), with one OH and one H on each dimer, and every OH on the same side of the row", "note": "1s of C in CO2, bonded to 2 O, and to Si of the surface; counted from free CO2's C bonded to 2 O; its own record has a doubt. Its energy was slow to settle, probably as electrons drifted into a level that the hole pulls down, so every functional's value may include some or all of that transfer.", "r²SCAN": -5.76, "HSE06": -5.69, "PBEsol": -5.53}, {"member": "Si₀.₅Ge₀.₅(100), with OH on each dimer's Si and H on its Ge, on alternate sides of the row", "note": "1s of C in CO2, bonded to 2 O, and to Ge of the surface; counted from free CO2's C bonded to 2 O; its own record has a doubt. Its energy was slow to settle, probably as electrons drifted into a level that the hole pulls down, so every functional's value may include some or all of that transfer.", "r²SCAN": -5.76, "HSE06": -5.73, "PBEsol": -5.5}], "agreement": {"margin": 0.1, "all methods": {"on_each_member's_sign": {"agree": 2, "disagree": 0}, "on_each_pair's_order": {"agree": 0, "disagree": 0, "too_close_to_tell": 1}}, "HSE06 against r²SCAN": {"on_each_member's_sign": {"agree": 2, "disagree": 0}, "on_each_pair's_order": {"agree": 0, "disagree": 0, "too_close_to_tell": 1}, "mean_difference": 0.05, "mean_absolute_difference_as_percent_of_the_mean_size": 0.9, "mean_absolute_difference_in_changes_between_members_as_percent_of_their_mean_size": null}, "PBEsol against r²SCAN": {"on_each_member's_sign": {"agree": 2, "disagree": 0}, "on_each_pair's_order": {"agree": 0, "disagree": 0, "too_close_to_tell": 1}, "mean_difference": 0.245, "mean_absolute_difference_as_percent_of_the_mean_size": 4.3, "mean_absolute_difference_in_changes_between_members_as_percent_of_their_mean_size": null}}}, {"quantity": "shift from the substrate's own line, of a surface atom that the species has changed, in eV", "methods_and_checks": ["Plane-wave PAW DFT in VASP 6.6.1, as the difference of total energies with and without a core hole, corrected on a surface for the hole's periodic images. Each functional takes the same structure, which r²SCAN+rVV10 in our DFT code relaxed, mostly from a learned potential's proposal. Each element's binding energies are tied to one measured line, so the functionals' agreement on their size shows little, and it's their changes between members that test them. The runs have a frozen core, and on our test molecules r²SCAN's 2p shifts of Al, Si, P and S were on average 6 to 7% larger than all-electron PySCF's, by up to 0.6 eV, and some metals' were off by as large a share or more. A small shift whose initial- and final-state parts nearly cancel can be off by a larger one. A member with unlike atoms of an element gives the sort that its note names. Unless the quantity names an element, that atom can be of another element from one member to the next, as the one that binds comes first. Outside metals each face has its own zero, its vacuum level, so a change of binding energy between faces includes that of their potentials, and spectra wouldn't show it as it stands. Members can differ in their site and coverage, and their own records have the known errors."], "members": [{"member": "Si(100)-(2×1), with one OH and one H on each dimer, and every OH on the same side of the row", "note": "2p3/2 of surface Si bonded to O and 2 Si, and to O of the species", "r²SCAN": 1.8, "HSE06": 1.78, "PBEsol": 1.61}, {"member": "Si₀.₅Ge₀.₅(100), with OH on each dimer's Si and H on its Ge, on alternate sides of the row", "note": "2p3/2 of surface Si bonded to O, Si and Ge, and to O of the species", "r²SCAN": 1.79, "HSE06": 1.77, "PBEsol": 1.6}], "agreement": {"margin": 0.1, "all methods": {"on_each_member's_sign": {"agree": 2, "disagree": 0}, "on_each_pair's_order": {"agree": 0, "disagree": 0, "too_close_to_tell": 1}}, "HSE06 against r²SCAN": {"on_each_member's_sign": {"agree": 2, "disagree": 0}, "on_each_pair's_order": {"agree": 0, "disagree": 0, "too_close_to_tell": 1}, "mean_difference": -0.02, "mean_absolute_difference_as_percent_of_the_mean_size": 1.1, "mean_absolute_difference_in_changes_between_members_as_percent_of_their_mean_size": null}, "PBEsol against r²SCAN": {"on_each_member's_sign": {"agree": 2, "disagree": 0}, "on_each_pair's_order": {"agree": 0, "disagree": 0, "too_close_to_tell": 1}, "mean_difference": -0.19, "mean_absolute_difference_as_percent_of_the_mean_size": 10.6, "mean_absolute_difference_in_changes_between_members_as_percent_of_their_mean_size": null}}}]}